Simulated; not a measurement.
{"material": "amorphous SiO₂/largely crystalline HfO₂ with an oxide layer of 50% Ge and 50% In", "family": "dipole layers between amorphous silica and largely crystalline hafnia", "design": {"dopant": "In", "codopant": "Ge", "share": 50}, "added_cations_1e14_per_cm2": {"Ge": 3.63, "In": 3.63}, "method": "Learned potentials made this structure. NEP89 quenched the two films, and PET-MAD relaxed them, and then, with every mass set to 25 u, melted the middle of the stack at 5000 K, held it at 3200 K for 4.5 ps, cooled it to 1400 K in 9 ps and then to 100 K, and relaxed it. r²SCAN at 500 eV (PAW, Γ point, dipole correction) then relaxed it for up to 12 steps, towards 0.12 eV/Å. Atoms tagged 0 stayed where the potentials put them, and those tagged 2 moved as one body. The undoped stacks' and crystalline oxides' values were calculated beforehand in the DFT code, with the same PAW files. A threshold shift is the vacuum step of a blank, which is the same stack with a layer of HfO₂, less this stack's.", "check_against_measurements": "This method missed its check: for six elements, differences between mean shifts were 0.32 V off, where 0.25 was allowed and predicting no change gives 0.44. That supports a large change's direction, and not its size. The other quantities are unchecked. No measured shift was compared for Ge. No measured shift was compared for In.", "limits": "There is no silicon channel, gate metal or fixed charge, and the layer was put at the interface by hand. The potentials have no explicit long-range electrostatics. PET-MAD's energies favour large dipoles more than r²SCAN's do, so it probably exaggerates differences between layers. The slab's free faces can set its gap. The melt's height is fixed by an assumed volume for each oxide, which the added thickness mostly repeats.", "note": "This is one small glass. Its step scatters from glass to glass by 0.6 to 1.2 V, depending on the layer, so only the mean of many is a prediction. A state's shares are as the DFT code divides it among the atoms, and another division would give other shares.", "zero_of_the_shifts": "The blank only adds HfO₂ to HfO₂, which should shift nothing, yet its vacuum step lies 0.26 ± 0.05 V from that of the stack with no layer, for an unknown cause. So the zero of these shifts is unsure by about that much, and those from the blank were mostly more negative than the measured ones. This layer's mean shift is negative from the blank and positive from the stack with no layer, so the calculation doesn't show which way it moves a threshold.", "threshold_shift_of_all_cells_V": {"mean": -0.031, "standard_error": 0.067, "cells": 126, "mean_from_the_stack_with_no_layer": 0.234}, "r2SCAN": {"vacuum_step_hafnia_less_silica_eV": -2.406, "slab_gap_eV": 2.344, "highest_filled_state_shares": {"O": 0.95, "Si": 0.04, "Hf": 0.0, "In": 0.01, "Ge": 0.0}, "lowest_empty_state_shares": {"O": 0.52, "Si": 0.0, "Hf": 0.14, "In": 0.29, "Ge": 0.05}, "threshold_shift_V": 0.5, "largest_force_left_eV_per_angstrom": 0.111, "dopants": {"Ge": {"effective_coordination_number": 3.98, "oxygen_bond_angstrom": 1.77, "share_of_its_oxygens_on_Si": 0.12, "share_of_its_oxygens_on_Hf": 0.94}, "In": {"effective_coordination_number": 4.71, "oxygen_bond_angstrom": 2.146, "share_of_its_oxygens_on_Si": 0.57, "share_of_its_oxygens_on_Hf": 0.57}}, "Si_O_Si_bridges": 41, "oxygens_on_one_Si": 14, "O_O_bonds": 0}, "structure_from_the_learned_potentials": {"cell_angstrom": [10.5, 10.5, 29.0], "elements": "O O O O O Si O Si O O O O Si O Si O Si O Si O O O O Si O Si Si Si O Si O O O Si O Si Si O Si Si O O Si O O Si O Si O O O O O O O Si Si O O O O Si O O O O O O Si O O Si O Hf O O O O Hf Hf O O Hf O O Hf O O Hf O Hf O O O O O Hf O Hf O O O O O O O Hf O O O Hf Hf Hf O O Hf O Hf Hf O O O Hf Hf Hf O O O O O O Hf Hf Hf O O Hf O O O O O O Hf In O O Ge O O In Ge O O Ge In O O O O O Ge O In O O", "tags": "0001011101010110011000000001011011100000001011011100110001011111101111011222212112112211212122221211222212212112211212122211112221121112111112121111111111111111111111", "positions_angstrom": [[1.98, 3.914, 7.877], [7.871, 2.614, 7.995], [5.545, 5.747, 6.499], [5.523, 7.589, 10.336], [4.013, 0.08, 5.919], [0.65, 0.147, 11.801], [2.087, 4.733, 12.534], [0.732, 4.956, 11.591], [9.98, 6.447, 5.117], [8.308, 2.338, 13.721], [4.756, 4.007, 8.267], [5.507, 1.977, 10.028], [0.583, 4.335, 8.607], [6.501, 9.97, 10.019], [3.422, 9.808, 11.911], [0.914, 9.46, 8.856], [7.845, 2.907, 6.38], [10.162, 4.018, 12.292], [2.064, 10.438, 9.418], [8.814, 4.104, 5.859], [8.344, 1.584, 5.544], [6.611, 7.559, 8.176], [1.002, 4.284, 5.463], [5.262, 9.753, 6.535], [1.362, 9.98, 6.343], [8.335, 0.04, 6.067], [10.143, 5.045, 5.958], [8.47, 1.786, 12.131], [5.351, 8.254, 5.912], [6.739, 4.332, 16.717], [10.018, 1.199, 12.341], [2.798, 0.661, 8.171], [0.559, 6.596, 11.906], [5.945, 0.691, 10.934], [4.823, 1.206, 15.188], [9.176, 7.733, 5.756], [5.084, 4.227, 6.697], [10.095, 8.07, 7.052], [2.203, 3.553, 6.289], [0.196, 9.522, 7.408], [6.27, 3.27, 6.129], [4.989, 9.603, 8.122], [4.343, 7.177, 13.498], [9.394, 0.018, 7.322], [8.448, 2.472, 10.676], [5.069, 3.563, 9.836], [2.123, 1.965, 5.984], [3.693, 4.423, 12.258], [6.138, 4.473, 10.568], [4.389, 5.846, 12.568], [6.756, 10.362, 6.406], [8.835, 9.25, 5.138], [4.678, 0.312, 11.9], [7.122, 0.894, 12.063], [10.26, 2.956, 8.779], [2.582, 0.539, 6.571], [6.294, 7.138, 6.629], [3.076, 9.551, 10.333], [7.734, 7.048, 5.948], [6.072, 5.773, 16.863], [8.548, 4.836, 9.448], [9.817, 7.79, 11.975], [8.528, 7.343, 11.214], [3.717, 3.803, 10.77], [1.225, 0.876, 10.447], [10.331, 5.324, 7.56], [3.22, 3.661, 15.981], [0.998, 4.952, 10.031], [8.701, 3.256, 9.265], [8.418, 6.877, 15.511], [3.7, 4.014, 5.881], [5.826, 8.696, 9.225], [0.193, 9.888, 19.512], [1.771, 7.358, 22.355], [5.268, 0.675, 23.883], [0.02, 0.988, 22.056], [5.267, 3.482, 23.821], [8.42, 1.853, 16.692], [8.772, 2.108, 22.35], [6.452, 7.561, 16.072], [6.116, 3.4, 15.521], [1.768, 0.675, 23.878], [4.164, 0.002, 17.05], [5.648, 2.398, 20.216], [5.272, 8.735, 23.829], [5.272, 7.359, 22.359], [5.759, 7.365, 14.218], [1.758, 6.331, 20.177], [3.522, 10.023, 23.454], [4.705, 8.548, 16.502], [0.022, 10.025, 23.452], [4.789, 10.334, 19.196], [3.52, 0.989, 22.063], [8.771, 5.922, 23.88], [5.266, 5.921, 23.882], [7.025, 8.767, 21.878], [9.888, 5.888, 16.428], [0.02, 6.241, 22.061], [9.195, 8.874, 15.287], [0.268, 1.966, 18.232], [1.769, 5.921, 23.876], [3.52, 6.242, 22.06], [1.767, 3.482, 23.815], [7.02, 6.243, 22.067], [7.544, 9.911, 14.9], [3.514, 3.511, 21.865], [0.018, 4.771, 23.445], [7.852, 8.575, 17.17], [0.02, 8.762, 21.874], [8.482, 4.621, 19.615], [10.218, 5.837, 19.761], [3.516, 4.772, 23.447], [5.269, 2.107, 22.354], [8.996, 1.948, 20.035], [1.765, 1.371, 20.317], [7.022, 10.025, 23.459], [2.736, 9.13, 18.215], [1.769, 2.107, 22.347], [6.463, 0.811, 19.166], [1.774, 8.733, 23.824], [8.769, 3.483, 23.819], [0.015, 3.513, 21.862], [1.964, 3.033, 17.447], [7.078, 1.249, 15.401], [2.687, 7.87, 16.65], [8.364, 4.449, 16.588], [7.018, 3.516, 21.868], [7.021, 0.992, 22.069], [8.772, 8.734, 23.832], [2.699, 3.941, 19.021], [3.134, 6.975, 14.641], [7.019, 4.772, 23.452], [9.058, 3.106, 18.148], [6.428, 4.26, 20.005], [0.101, 4.484, 17.944], [8.775, 0.676, 23.88], [9.156, 8.82, 18.715], [4.9, 5.547, 19.88], [3.003, 1.434, 17.696], [0.772, 7.392, 15.866], [0.902, 1.995, 15.634], [3.529, 8.765, 21.873], [10.13, 6.987, 18.139], [8.772, 7.361, 22.36], [1.194, 6.538, 13.97], [7.84, 10.033, 19.508], [6.142, 0.691, 17.204], [0.088, 1.074, 19.792], [3.794, 8.435, 12.65], [9.83, 7.795, 13.599], [7.145, 6.191, 10.208], [4.4, 2.902, 14.999], [6.685, 3.461, 18.132], [10.452, 10.202, 14.402], [3.174, 5.573, 19.331], [2.886, 10.12, 20.007], [8.974, 7.334, 20.24], [0.336, 4.846, 14.979], [2.45, 9.942, 15.812], [10.197, 9.791, 16.882], [2.064, 10.422, 12.626], [0.855, 0.2, 15.79], [3.077, 6.327, 17.755], [10.295, 3.003, 14.114], [10.45, 9.216, 11.503], [4.227, 3.31, 13.323]]}, "structure_after_r2SCAN": {"cell_angstrom": [10.5, 10.5, 29.0], "elements": "O O O O O Si O Si O O O O Si O Si O Si O Si O O O O Si O Si Si Si O Si O O O Si O Si Si O Si Si O O Si O O Si O Si O O O O O O O Si Si O O O O Si O O O O O O Si O O Si O Hf O O O O Hf Hf O O Hf O O Hf O O Hf O Hf O O O O O Hf O Hf O O O O O O O Hf O O O Hf Hf Hf O O Hf O Hf Hf O O O Hf Hf Hf O O O O O O Hf Hf Hf O O Hf O O O O O O Hf In O O Ge O O In Ge O O Ge In O O O O O Ge O In O O", "tags": "0001011101010110011000000001011011100000001011011100110001011111101111011222212112112211212122221211222212212112211212122211112221121112111112121111111111111111111111", "positions_angstrom": [[1.98, 3.914, 7.877], [7.871, 2.614, 7.995], [5.545, 5.747, 6.499], [5.511, 7.639, 10.347], [4.013, 0.08, 5.919], [0.604, 0.35, 11.76], [2.014, 4.969, 12.466], [0.661, 5.199, 11.525], [9.98, 6.447, 5.117], [8.215, 2.532, 13.653], [4.756, 4.007, 8.267], [5.448, 2.039, 10.086], [0.583, 4.335, 8.607], [6.479, 10.026, 10.013], [3.36, 9.937, 11.896], [0.914, 9.46, 8.856], [7.845, 2.907, 6.38], [10.045, 4.344, 12.261], [2.018, 10.493, 9.403], [8.814, 4.104, 5.859], [8.344, 1.584, 5.544], [6.611, 7.559, 8.176], [1.002, 4.284, 5.463], [5.262, 9.753, 6.535], [1.362, 9.98, 6.343], [8.335, 0.04, 6.067], [10.143, 5.045, 5.958], [8.419, 1.918, 12.097], [5.351, 8.254, 5.912], [6.562, 4.695, 16.542], [10.011, 1.456, 12.292], [2.798, 0.661, 8.171], [0.537, 6.848, 11.8], [5.926, 0.735, 10.94], [4.696, 1.478, 15.195], [9.176, 7.733, 5.756], [5.084, 4.227, 6.697], [10.095, 8.07, 7.052], [2.203, 3.553, 6.289], [0.196, 9.522, 7.408], [6.27, 3.27, 6.129], [4.989, 9.603, 8.122], [4.26, 7.328, 13.451], [9.394, 0.018, 7.322], [8.379, 2.59, 10.651], [5.047, 3.626, 9.846], [2.123, 1.965, 5.984], [3.606, 4.591, 12.197], [6.115, 4.545, 10.572], [4.367, 5.961, 12.586], [6.756, 10.362, 6.406], [8.835, 9.25, 5.138], [4.686, 0.341, 11.939], [7.129, 0.951, 12.044], [10.26, 2.956, 8.779], [2.582, 0.539, 6.571], [6.294, 7.138, 6.629], [3.048, 9.661, 10.329], [7.734, 7.048, 5.948], [5.904, 6.137, 16.698], [8.513, 4.884, 9.365], [9.752, 7.996, 11.861], [8.525, 7.484, 11.042], [3.674, 3.949, 10.727], [1.184, 0.992, 10.371], [10.331, 5.324, 7.56], [3.099, 3.87, 15.988], [0.964, 5.051, 9.99], [8.692, 3.306, 9.225], [8.304, 7.219, 15.44], [3.7, 4.014, 5.881], [5.83, 8.727, 9.228], [0.124, 10.293, 19.391], [1.451, 7.793, 22.2], [4.949, 1.11, 23.728], [-0.299, 1.423, 21.901], [4.948, 3.917, 23.666], [8.265, 2.207, 16.538], [8.452, 2.543, 22.195], [6.34, 7.932, 15.96], [5.959, 3.734, 15.358], [1.449, 1.11, 23.723], [4.051, 0.29, 16.992], [5.383, 2.782, 20.048], [4.952, 9.17, 23.674], [4.952, 7.794, 22.204], [5.672, 7.666, 14.116], [1.475, 6.611, 20.052], [3.202, 10.458, 23.299], [4.587, 8.883, 16.415], [-0.298, 10.46, 23.297], [4.581, 10.638, 19.19], [3.2, 1.424, 21.908], [8.451, 6.358, 23.725], [4.946, 6.356, 23.728], [6.705, 9.202, 21.723], [9.767, 6.197, 16.333], [-0.3, 6.676, 21.906], [9.11, 9.154, 15.15], [-0.022, 2.296, 18.105], [1.449, 6.356, 23.721], [3.2, 6.677, 21.905], [1.447, 3.917, 23.66], [6.7, 6.678, 21.912], [7.426, 10.183, 14.849], [3.194, 3.946, 21.71], [-0.302, 5.206, 23.29], [7.72, 8.909, 17.105], [-0.3, 9.197, 21.72], [8.204, 5.008, 19.487], [9.938, 6.188, 19.652], [3.197, 5.207, 23.292], [4.949, 2.542, 22.199], [8.684, 2.339, 19.907], [1.444, 1.9, 20.182], [6.702, 10.46, 23.304], [2.605, 9.393, 18.092], [1.449, 2.542, 22.192], [6.262, 1.089, 19.19], [1.454, 9.168, 23.669], [8.449, 3.918, 23.664], [-0.304, 3.948, 21.707], [1.766, 3.262, 17.391], [6.931, 1.522, 15.331], [2.57, 8.16, 16.531], [8.188, 4.806, 16.435], [6.699, 3.951, 21.713], [6.701, 1.428, 21.914], [8.452, 9.169, 23.677], [2.491, 4.242, 18.909], [3.074, 7.123, 14.617], [6.699, 5.208, 23.296], [8.805, 3.477, 18.012], [6.152, 4.632, 19.815], [-0.123, 4.816, 17.874], [8.455, 1.111, 23.725], [9.036, 9.179, 18.581], [4.633, 5.928, 19.767], [2.746, 1.622, 17.722], [0.657, 7.696, 15.741], [0.798, 2.257, 15.532], [3.209, 9.2, 21.718], [9.953, 7.331, 18.021], [8.452, 7.796, 22.205], [1.121, 6.776, 13.883], [7.77, 10.41, 19.421], [6.019, 1.01, 17.217], [-0.218, 1.465, 19.691], [3.597, 8.521, 12.601], [9.711, 7.997, 13.486], [7.136, 6.239, 10.147], [4.255, 3.164, 14.95], [6.471, 3.842, 17.957], [10.4, 10.422, 14.265], [2.909, 5.887, 19.228], [2.525, 10.637, 19.72], [8.711, 7.722, 20.088], [0.27, 5.11, 14.944], [2.368, 10.241, 15.697], [10.088, 10.1, 16.756], [2.022, 10.62, 12.576], [0.767, 0.469, 15.661], [2.856, 6.614, 17.646], [10.166, 3.299, 14.046], [10.341, 9.455, 11.45], [4.027, 3.434, 13.267]]}, "run_times": ["melt and quench of 2 cells with the learned potential PET-MAD, 64 runs (166 atoms): 2,093 to 8,731 s each on 4 vCPUs (AMD EPYC, Intel Xeon).", "r²SCAN relaxation, 128 runs (166 atoms): 123 to 1,197 s each on 16 vCPUs (AMD EPYC, Intel Xeon).", "HSE06 single point, 4 runs (166 atoms): 577 to 977 s each on 16 vCPUs (AMD EPYC, Intel Xeon)."]}